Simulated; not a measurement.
{"series": "the reactions of one bond (at Si89–Si104, one of the stack's own Si–Si bonds) in a stack of SiO₂ on strained Si₀.₇₅Ge₀.₂₅(001), by the reagent", "what_changes": "the reagent", "about": "These values are gathered from the members' own records, and the series may have further members that aren't given here. A pair of members is compared in the methods that have both. The methods disagree on it if two put it in opposite orders, each by more than any stated margin, and it's otherwise too close to tell if one is within that margin. Signs are counted likewise. A percentage is null where the mean size is within the margin. Agreement between methods doesn't show that they're right.", "quantities": [{"quantity": "the barrier from the start, in eV", "methods_and_checks": ["Plane-wave PAW DFT, with waves that fade out about a cutoff of 510 eV and end at 561, the one k-point (¼, ¼, ¼) and 0.01 eV of Gaussian smearing. A learned potential proposed each route, and r²SCAN and HSE06 each relaxed its ends and its elastic band, unless a member's note says otherwise. The other hybrids are single points on HSE06's path, and the other functionals on r²SCAN's. Each member has its own lowest route, so the partner atoms can differ, as well as what the series changes. A route has a start and an end. Each is this route's own local minimum, with the reactants or the products side by side, and their lowest form can lie well under it. Against 10 measured activation energies of H₂'s reaction with dangling bonds and of the H's loss, with zero-point terms, HSE06 was 0.35 eV off on average (16% of their size). That missed our marks, but beat predicting no change between like cases. The others' mean misses were: HISS 0.36 eV (17%), r²SCAN 0.39 eV (18%). At the Si and Ge of a channel, its barriers counted from H₂ in the gas were on average 0.33 eV too low (21%), and its energies to free an H atom 0.48 eV too high (18%). Some of the measured barriers count from H₂ dissolved in the oxide, which could move that first error by 0.1 eV (6%) either way. Those are all in Si, SiGe, SiC or SiO₂, and no other material's, passivant's or step's energy was checked. On SiO₂ on strained Si₀.₇₅Ge₀.₂₅(001): The disorder of so small a cell leaves a built-in field of about 0.5 V/nm in the film, in HSE06, which shifts its levels with depth. The alloy's order has two planes of pure Si and two of half Ge in turn, which a trend with depth will follow. The three planes beside interface 2 have no Ge."], "members": [{"member": "H that leaves", "note": "The step is Si–H–Si → Si–Si + H on a nearby anion, in a cell of charge +1. In r²SCAN another route's end, with the products placed otherwise, lies 0.39 eV under this one's, so the barrier from there is that much higher.", "HSE06": 1.45, "HISS": 1.73, "r²SCAN": 1.41}, {"member": "HCl", "note": "The step is Si–Si + HCl → Si–Cl + H–Si. In HSE06 the path passes a well of at least 0.32 eV, so it is more than one step, and only one of its tops was climbed. In r²SCAN the path passes a well of at least 0.42 eV, so it is more than one step, and only one of its tops was climbed.", "HSE06": 1.49, "HISS": 1.65, "r²SCAN": 1.38, "r²SCAN+rVV10": 1.37, "RPBE": 1.37}, {"member": "HF", "note": "The step is Si–Si + HF → Si–F + H–Si. In r²SCAN another route's end, with the products placed otherwise, lies 0.42 eV under this one's, so the barrier from there is that much higher.", "HSE06": 2.14, "HISS": 2.26, "r²SCAN": 1.95, "r²SCAN+rVV10": 1.94, "RPBE": 1.93}, {"member": "H₂", "note": "The step is Si–Si + H₂ → Si–H + H–Si. In r²SCAN another route's start, with the reactants placed otherwise, lies 0.84 eV under this one's, so the barrier from there is that much higher.", "HSE06": 1.69, "HISS": 1.87, "r²SCAN": 1.54, "r²SCAN+rVV10": 1.53, "RPBE": 1.45}, {"member": "H₂S", "note": "The step is Si–Si + H₂S → Si–SH + H–Si. In HSE06 and r²SCAN the program warned that an end may lie above its minimum, which would make the barrier from it too low. In HSE06 the path passes a well of at least 0.20 eV, so it is more than one step, and only one of its tops was climbed. In r²SCAN the path passes a well of at least 0.44 eV, so it is more than one step, and only one of its tops was climbed. In r²SCAN another route's start, with the reactants placed otherwise, lies 0.06 eV under this one's, so the barrier from there is that much higher. In r²SCAN another route's end, with the products placed otherwise, lies 0.11 eV under this one's, so the barrier from there is that much higher.", "HSE06": 2.13, "HISS": 2.26, "r²SCAN": 2.03, "r²SCAN+rVV10": 2.03, "RPBE": 2.0}, {"member": "NH₃", "note": "The step is Si–Si + NH₃ → Si–NH₂ + H–Si. The two functionals' paths differ, so only the values on HSE06's are given here. In HSE06 the step between the relaxed ends differs from its name, as Si134–N209 also breaks. The two paths differ in whether Si134–N209 changes, so some of the functionals' spread may come from that. HSE06's start relaxed to another structure than r²SCAN's, with an atom over 0.7 Å away, so their reaction energies and the barriers from there can't be compared.", "HSE06": 2.64, "HISS": 2.77}], "agreement": {"margin": 0.05, "all methods": {"on_each_member's_sign": {"agree": 6, "disagree": 0}, "on_each_pair's_order": {"agree": 13, "disagree": 0, "too_close_to_tell": 2}}, "HISS against HSE06": {"on_each_member's_sign": {"agree": 6, "disagree": 0}, "on_each_pair's_order": {"agree": 13, "disagree": 0, "too_close_to_tell": 2}, "mean_difference": 0.167, "mean_absolute_difference_as_percent_of_the_mean_size": 8.7, "mean_absolute_difference_in_changes_between_members_as_percent_of_their_mean_size": 11.8}, "r²SCAN against HSE06": {"on_each_member's_sign": {"agree": 5, "disagree": 0}, "on_each_pair's_order": {"agree": 8, "disagree": 0, "too_close_to_tell": 2}, "mean_difference": -0.118, "mean_absolute_difference_as_percent_of_the_mean_size": 6.6, "mean_absolute_difference_in_changes_between_members_as_percent_of_their_mean_size": 17.3}, "r²SCAN+rVV10 against HSE06": {"on_each_member's_sign": {"agree": 4, "disagree": 0}, "on_each_pair's_order": {"agree": 5, "disagree": 0, "too_close_to_tell": 1}, "mean_difference": -0.145, "mean_absolute_difference_as_percent_of_the_mean_size": 7.8, "mean_absolute_difference_in_changes_between_members_as_percent_of_their_mean_size": 14.2}, "RPBE against HSE06": {"on_each_member's_sign": {"agree": 4, "disagree": 0}, "on_each_pair's_order": {"agree": 5, "disagree": 0, "too_close_to_tell": 1}, "mean_difference": -0.175, "mean_absolute_difference_as_percent_of_the_mean_size": 9.4, "mean_absolute_difference_in_changes_between_members_as_percent_of_their_mean_size": 18.4}}}, {"quantity": "the reverse barrier, in eV", "methods_and_checks": ["Plane-wave PAW DFT, with waves that fade out about a cutoff of 510 eV and end at 561, the one k-point (¼, ¼, ¼) and 0.01 eV of Gaussian smearing. A learned potential proposed each route, and r²SCAN and HSE06 each relaxed its ends and its elastic band, unless a member's note says otherwise. The other hybrids are single points on HSE06's path, and the other functionals on r²SCAN's. Each member has its own lowest route, so the partner atoms can differ, as well as what the series changes. A route has a start and an end. Each is this route's own local minimum, with the reactants or the products side by side, and their lowest form can lie well under it. Against 10 measured activation energies of H₂'s reaction with dangling bonds and of the H's loss, with zero-point terms, HSE06 was 0.35 eV off on average (16% of their size). That missed our marks, but beat predicting no change between like cases. The others' mean misses were: HISS 0.36 eV (17%), r²SCAN 0.39 eV (18%). At the Si and Ge of a channel, its barriers counted from H₂ in the gas were on average 0.33 eV too low (21%), and its energies to free an H atom 0.48 eV too high (18%). Some of the measured barriers count from H₂ dissolved in the oxide, which could move that first error by 0.1 eV (6%) either way. Those are all in Si, SiGe, SiC or SiO₂, and no other material's, passivant's or step's energy was checked. On SiO₂ on strained Si₀.₇₅Ge₀.₂₅(001): The disorder of so small a cell leaves a built-in field of about 0.5 V/nm in the film, in HSE06, which shifts its levels with depth. The alloy's order has two planes of pure Si and two of half Ge in turn, which a trend with depth will follow. The three planes beside interface 2 have no Ge."], "members": [{"member": "H that leaves", "note": "The step is Si–H–Si → Si–Si + H on a nearby anion, in a cell of charge +1. In r²SCAN another route's end, with the products placed otherwise, lies 0.39 eV under this one's, so the barrier from there is that much higher.", "HSE06": 0.89, "HISS": 1.12, "r²SCAN": 0.71}, {"member": "HCl", "note": "The step is Si–Si + HCl → Si–Cl + H–Si. In HSE06 the path passes a well of at least 0.32 eV, so it is more than one step, and only one of its tops was climbed. In r²SCAN the path passes a well of at least 0.42 eV, so it is more than one step, and only one of its tops was climbed.", "HSE06": 1.0, "HISS": 1.17, "r²SCAN": 0.91, "r²SCAN+rVV10": 0.9, "RPBE": 0.78}, {"member": "HF", "note": "The step is Si–Si + HF → Si–F + H–Si. In r²SCAN another route's end, with the products placed otherwise, lies 0.42 eV under this one's, so the barrier from there is that much higher.", "HSE06": 1.68, "HISS": 1.82, "r²SCAN": 1.62, "r²SCAN+rVV10": 1.62, "RPBE": 1.35}, {"member": "H₂", "note": "The step is Si–Si + H₂ → Si–H + H–Si. In r²SCAN another route's start, with the reactants placed otherwise, lies 0.84 eV under this one's, so the barrier from there is that much higher.", "HSE06": 1.67, "HISS": 1.92, "r²SCAN": 1.58, "r²SCAN+rVV10": 1.56, "RPBE": 1.37}, {"member": "H₂S", "note": "The step is Si–Si + H₂S → Si–SH + H–Si. In HSE06 and r²SCAN the program warned that an end may lie above its minimum, which would make the barrier from it too low. In HSE06 the path passes a well of at least 0.20 eV, so it is more than one step, and only one of its tops was climbed. In r²SCAN the path passes a well of at least 0.44 eV, so it is more than one step, and only one of its tops was climbed. In r²SCAN another route's start, with the reactants placed otherwise, lies 0.06 eV under this one's, so the barrier from there is that much higher. In r²SCAN another route's end, with the products placed otherwise, lies 0.11 eV under this one's, so the barrier from there is that much higher.", "HSE06": 1.08, "HISS": 1.16, "r²SCAN": 0.98, "r²SCAN+rVV10": 0.98, "RPBE": 0.93}, {"member": "NH₃", "note": "The step is Si–Si + NH₃ → Si–NH₂ + H–Si. In HSE06 the step between the relaxed ends differs from its name, as Si134–N209 also breaks. The two paths differ in whether Si134–N209 changes, so some of the functionals' spread may come from that. HSE06's start relaxed to another structure than r²SCAN's, with an atom over 0.7 Å away, so their reaction energies and the barriers from there can't be compared.", "HSE06": 1.69, "HISS": 1.91, "r²SCAN": 1.71, "r²SCAN+rVV10": 1.69, "RPBE": 1.52}], "agreement": {"margin": 0.05, "all methods": {"on_each_member's_sign": {"agree": 6, "disagree": 0}, "on_each_pair's_order": {"agree": 9, "disagree": 1, "too_close_to_tell": 5}}, "HISS against HSE06": {"on_each_member's_sign": {"agree": 6, "disagree": 0}, "on_each_pair's_order": {"agree": 9, "disagree": 0, "too_close_to_tell": 6}, "mean_difference": 0.182, "mean_absolute_difference_as_percent_of_the_mean_size": 13.6, "mean_absolute_difference_in_changes_between_members_as_percent_of_their_mean_size": 17.6}, "r²SCAN against HSE06": {"on_each_member's_sign": {"agree": 6, "disagree": 0}, "on_each_pair's_order": {"agree": 12, "disagree": 0, "too_close_to_tell": 3}, "mean_difference": -0.0833, "mean_absolute_difference_as_percent_of_the_mean_size": 6.7, "mean_absolute_difference_in_changes_between_members_as_percent_of_their_mean_size": 16.9}, "r²SCAN+rVV10 against HSE06": {"on_each_member's_sign": {"agree": 5, "disagree": 0}, "on_each_pair's_order": {"agree": 7, "disagree": 0, "too_close_to_tell": 3}, "mean_difference": -0.074, "mean_absolute_difference_as_percent_of_the_mean_size": 5.2, "mean_absolute_difference_in_changes_between_members_as_percent_of_their_mean_size": 13.1}, "RPBE against HSE06": {"on_each_member's_sign": {"agree": 5, "disagree": 0}, "on_each_pair's_order": {"agree": 7, "disagree": 0, "too_close_to_tell": 3}, "mean_difference": -0.234, "mean_absolute_difference_as_percent_of_the_mean_size": 16.4, "mean_absolute_difference_in_changes_between_members_as_percent_of_their_mean_size": 24.7}}}, {"quantity": "the reaction energy, in eV", "methods_and_checks": ["Plane-wave PAW DFT, with waves that fade out about a cutoff of 510 eV and end at 561, the one k-point (¼, ¼, ¼) and 0.01 eV of Gaussian smearing. A learned potential proposed each route, and r²SCAN and HSE06 each relaxed its ends and its elastic band, unless a member's note says otherwise. The other hybrids are single points on HSE06's path, and the other functionals on r²SCAN's. Each member has its own lowest route, so the partner atoms can differ, as well as what the series changes. A route has a start and an end. Each is this route's own local minimum, with the reactants or the products side by side, and their lowest form can lie well under it. Against 10 measured activation energies of H₂'s reaction with dangling bonds and of the H's loss, with zero-point terms, HSE06 was 0.35 eV off on average (16% of their size). That missed our marks, but beat predicting no change between like cases. The others' mean misses were: HISS 0.36 eV (17%), r²SCAN 0.39 eV (18%). At the Si and Ge of a channel, its barriers counted from H₂ in the gas were on average 0.33 eV too low (21%), and its energies to free an H atom 0.48 eV too high (18%). Some of the measured barriers count from H₂ dissolved in the oxide, which could move that first error by 0.1 eV (6%) either way. Those are all in Si, SiGe, SiC or SiO₂, and no other material's, passivant's or step's energy was checked. On SiO₂ on strained Si₀.₇₅Ge₀.₂₅(001): The disorder of so small a cell leaves a built-in field of about 0.5 V/nm in the film, in HSE06, which shifts its levels with depth. The alloy's order has two planes of pure Si and two of half Ge in turn, which a trend with depth will follow. The three planes beside interface 2 have no Ge."], "members": [{"member": "H that leaves", "note": "The step is Si–H–Si → Si–Si + H on a nearby anion, in a cell of charge +1. In r²SCAN another route's end, with the products placed otherwise, lies 0.39 eV under this one's, so the barrier from there is that much higher.", "HSE06": 0.56, "HISS": 0.61, "r²SCAN": 0.71}, {"member": "HCl", "note": "The step is Si–Si + HCl → Si–Cl + H–Si. In HSE06 the path passes a well of at least 0.32 eV, so it is more than one step, and only one of its tops was climbed. In r²SCAN the path passes a well of at least 0.42 eV, so it is more than one step, and only one of its tops was climbed.", "HSE06": 0.49, "HISS": 0.48, "r²SCAN": 0.47, "r²SCAN+rVV10": 0.47, "RPBE": 0.59}, {"member": "HF", "note": "The step is Si–Si + HF → Si–F + H–Si. In r²SCAN another route's end, with the products placed otherwise, lies 0.42 eV under this one's, so the barrier from there is that much higher.", "HSE06": 0.46, "HISS": 0.44, "r²SCAN": 0.33, "r²SCAN+rVV10": 0.31, "RPBE": 0.58}, {"member": "H₂", "note": "The step is Si–Si + H₂ → Si–H + H–Si. In r²SCAN another route's start, with the reactants placed otherwise, lies 0.84 eV under this one's, so the barrier from there is that much higher.", "HSE06": 0.02, "HISS": -0.05, "r²SCAN": -0.04, "r²SCAN+rVV10": -0.03, "RPBE": 0.08}, {"member": "H₂S", "note": "The step is Si–Si + H₂S → Si–SH + H–Si. In HSE06 and r²SCAN the program warned that an end may lie above its minimum, which would make the barrier from it too low. In HSE06 the path passes a well of at least 0.20 eV, so it is more than one step, and only one of its tops was climbed. In r²SCAN the path passes a well of at least 0.44 eV, so it is more than one step, and only one of its tops was climbed. In r²SCAN another route's start, with the reactants placed otherwise, lies 0.06 eV under this one's, so the barrier from there is that much higher. In r²SCAN another route's end, with the products placed otherwise, lies 0.11 eV under this one's, so the barrier from there is that much higher.", "HSE06": 1.05, "HISS": 1.1, "r²SCAN": 1.05, "r²SCAN+rVV10": 1.05, "RPBE": 1.08}, {"member": "NH₃", "note": "The step is Si–Si + NH₃ → Si–NH₂ + H–Si. The two functionals' paths differ, so only the values on HSE06's are given here. In HSE06 the step between the relaxed ends differs from its name, as Si134–N209 also breaks. The two paths differ in whether Si134–N209 changes, so some of the functionals' spread may come from that. HSE06's start relaxed to another structure than r²SCAN's, with an atom over 0.7 Å away, so their reaction energies and the barriers from there can't be compared.", "HSE06": 0.94, "HISS": 0.87}], "agreement": {"margin": 0.05, "all methods": {"on_each_member's_sign": {"agree": 5, "disagree": 0, "too_close_to_tell": 1}, "on_each_pair's_order": {"agree": 14, "disagree": 0, "too_close_to_tell": 1}}, "HISS against HSE06": {"on_each_member's_sign": {"agree": 5, "disagree": 0, "too_close_to_tell": 1}, "on_each_pair's_order": {"agree": 14, "disagree": 0, "too_close_to_tell": 1}, "mean_difference": -0.0117, "mean_absolute_difference_as_percent_of_the_mean_size": 7.7, "mean_absolute_difference_in_changes_between_members_as_percent_of_their_mean_size": 14.6}, "r²SCAN against HSE06": {"on_each_member's_sign": {"agree": 4, "disagree": 0, "too_close_to_tell": 1}, "on_each_pair's_order": {"agree": 9, "disagree": 0, "too_close_to_tell": 1}, "mean_difference": -0.012, "mean_absolute_difference_as_percent_of_the_mean_size": 14.0, "mean_absolute_difference_in_changes_between_members_as_percent_of_their_mean_size": 28.7}, "r²SCAN+rVV10 against HSE06": {"on_each_member's_sign": {"agree": 3, "disagree": 0, "too_close_to_tell": 1}, "on_each_pair's_order": {"agree": 5, "disagree": 0, "too_close_to_tell": 1}, "mean_difference": -0.055, "mean_absolute_difference_as_percent_of_the_mean_size": 10.9, "mean_absolute_difference_in_changes_between_members_as_percent_of_their_mean_size": 15.4}, "RPBE against HSE06": {"on_each_member's_sign": {"agree": 3, "disagree": 0, "too_close_to_tell": 1}, "on_each_pair's_order": {"agree": 5, "disagree": 0, "too_close_to_tell": 1}, "mean_difference": 0.0775, "mean_absolute_difference_as_percent_of_the_mean_size": 15.3, "mean_absolute_difference_in_changes_between_members_as_percent_of_their_mean_size": 9.9}}}, {"quantity": "the top's height over the separated reactants, with the site neutral, any molecule in the gas and any carrier at the band edge of Si₀.₇₅Ge₀.₂₅, in eV", "methods_and_checks": ["Plane-wave PAW DFT, with waves that fade out about a cutoff of 510 eV and end at 561, the one k-point (¼, ¼, ¼) and 0.01 eV of Gaussian smearing. A learned potential proposed each route, and r²SCAN and HSE06 each relaxed its ends and its elastic band, unless a member's note says otherwise. The other hybrids are single points on HSE06's path, and the other functionals on r²SCAN's. Each member has its own lowest route, so the partner atoms can differ, as well as what the series changes. A route has a start and an end. Each is this route's own local minimum, with the reactants or the products side by side, and their lowest form can lie well under it. Against 10 measured activation energies of H₂'s reaction with dangling bonds and of the H's loss, with zero-point terms, HSE06 was 0.35 eV off on average (16% of their size). That missed our marks, but beat predicting no change between like cases. The others' mean misses were: HISS 0.36 eV (17%), r²SCAN 0.39 eV (18%). At the Si and Ge of a channel, its barriers counted from H₂ in the gas were on average 0.33 eV too low (21%), and its energies to free an H atom 0.48 eV too high (18%). Some of the measured barriers count from H₂ dissolved in the oxide, which could move that first error by 0.1 eV (6%) either way. Those are all in Si, SiGe, SiC or SiO₂, and no other material's, passivant's or step's energy was checked. On SiO₂ on strained Si₀.₇₅Ge₀.₂₅(001): The disorder of so small a cell leaves a built-in field of about 0.5 V/nm in the film, in HSE06, which shifts its levels with depth. The alloy's order has two planes of pure Si and two of half Ge in turn, which a trend with depth will follow. The three planes beside interface 2 have no Ge."], "members": [{"member": "HCl", "note": "The step is Si–Si + HCl → Si–Cl + H–Si. In HSE06 the path passes a well of at least 0.32 eV, so it is more than one step, and only one of its tops was climbed. In r²SCAN the path passes a well of at least 0.42 eV, so it is more than one step, and only one of its tops was climbed.", "HSE06": 2.26, "HISS": 2.34, "r²SCAN": 1.9, "r²SCAN+rVV10": 1.6, "RPBE": 2.67}, {"member": "HF", "note": "The step is Si–Si + HF → Si–F + H–Si. In r²SCAN another route's end, with the products placed otherwise, lies 0.42 eV under this one's, so the barrier from there is that much higher.", "HSE06": 1.98, "HISS": 2.06, "r²SCAN": 1.61, "r²SCAN+rVV10": 1.45, "RPBE": 2.08}, {"member": "H₂", "note": "The step is Si–Si + H₂ → Si–H + H–Si. In r²SCAN another route's start, with the reactants placed otherwise, lies 0.84 eV under this one's, so the barrier from there is that much higher.", "HSE06": 2.49, "HISS": 2.68, "r²SCAN": 2.35, "r²SCAN+rVV10": 2.24, "RPBE": 2.52}, {"member": "H₂S", "note": "The step is Si–Si + H₂S → Si–SH + H–Si. In HSE06 and r²SCAN the program warned that an end may lie above its minimum, which would make the barrier from it too low. In HSE06 the path passes a well of at least 0.20 eV, so it is more than one step, and only one of its tops was climbed. In r²SCAN the path passes a well of at least 0.44 eV, so it is more than one step, and only one of its tops was climbed. In r²SCAN another route's start, with the reactants placed otherwise, lies 0.06 eV under this one's, so the barrier from there is that much higher. In r²SCAN another route's end, with the products placed otherwise, lies 0.11 eV under this one's, so the barrier from there is that much higher.", "HSE06": 3.16, "HISS": 3.21, "r²SCAN": 2.8, "r²SCAN+rVV10": 2.45, "RPBE": 3.67}, {"member": "NH₃", "note": "The step is Si–Si + NH₃ → Si–NH₂ + H–Si. In HSE06 the step between the relaxed ends differs from its name, as Si134–N209 also breaks. The two paths differ in whether Si134–N209 changes, so some of the functionals' spread may come from that. HSE06's start relaxed to another structure than r²SCAN's, with an atom over 0.7 Å away, so their reaction energies and the barriers from there can't be compared.", "HSE06": 3.02, "HISS": 3.13, "r²SCAN": 2.73, "r²SCAN+rVV10": 2.46, "RPBE": 3.45}], "agreement": {"margin": 0.05, "all methods": {"on_each_member's_sign": {"agree": 5, "disagree": 0}, "on_each_pair's_order": {"agree": 8, "disagree": 1, "too_close_to_tell": 1}}, "HISS against HSE06": {"on_each_member's_sign": {"agree": 5, "disagree": 0}, "on_each_pair's_order": {"agree": 10, "disagree": 0}, "mean_difference": 0.102, "mean_absolute_difference_as_percent_of_the_mean_size": 4.0, "mean_absolute_difference_in_changes_between_members_as_percent_of_their_mean_size": 9.9}, "r²SCAN against HSE06": {"on_each_member's_sign": {"agree": 5, "disagree": 0}, "on_each_pair's_order": {"agree": 10, "disagree": 0}, "mean_difference": -0.304, "mean_absolute_difference_as_percent_of_the_mean_size": 11.8, "mean_absolute_difference_in_changes_between_members_as_percent_of_their_mean_size": 17.0}, "r²SCAN+rVV10 against HSE06": {"on_each_member's_sign": {"agree": 5, "disagree": 0}, "on_each_pair's_order": {"agree": 9, "disagree": 0, "too_close_to_tell": 1}, "mean_difference": -0.542, "mean_absolute_difference_as_percent_of_the_mean_size": 21.0, "mean_absolute_difference_in_changes_between_members_as_percent_of_their_mean_size": 33.7}, "RPBE against HSE06": {"on_each_member's_sign": {"agree": 5, "disagree": 0}, "on_each_pair's_order": {"agree": 9, "disagree": 1}, "mean_difference": 0.296, "mean_absolute_difference_as_percent_of_the_mean_size": 11.5, "mean_absolute_difference_in_changes_between_members_as_percent_of_their_mean_size": 41.3}}}]}